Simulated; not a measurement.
{"formula": "Hf3Ag5", "space_group": "P4/mmm", "property": "orbital make-up of the electronic states", "method": {"name": "r²SCAN, with Löwdin's projections of the states", "program": "our DFT code", "known_error": "In our tests on 61 crystals, our DFT code and VASP agreed within 0.05 eV on a centre and 1 point on a share nine times in ten, but another choice of orbitals often changes a share by 10 to 60% of itself, and typically moves a centre by 0.1 eV, or by 0.3 for an early metal's d and 0.7 for a metal's p."}, "notes": ["Our DFT code projects the states on free atoms' orbitals, made orthogonal by Löwdin's method, and our own script averages over energy, so counts and shares are approximate.", "A shell's centre is the mean energy of the middle 80% of its filled states, over all its element's atoms, and its marks are the means around their 10% and 90% points. Its count includes its share of the bonds, so a formally empty shell has one too.", "Energies are from the Fermi level, and states are counted down to −12 eV, or −17 for Hf 5d. A shell may have gaps between its marks, so its centre is a mean and needn't be a level. Weight in a distant band can pull a mark far out, and the centre too.", "Densities of states are of both spins, and are converged to about 5%, except beside narrow peaks and in dips. Those at the Fermi level are averaged over about 0.1 eV, so beside a steep edge they take in its tail.", "The rest of the states lies in shells that aren't named, such as most elements' outer s, or in no orbital, as between the atoms. Most metals' empty p shells aren't projected on, so their neighbours' counts and shares take in part of that weight.", "These states are calculated without spin–orbit coupling, which would split Hf 5d."], "structure": {"cell": {"a": 3.296, "c": 14.02}, "sites": [["Hf", "1a", 0, 0, 0], ["Hf", "2h", 0.5, 0.5, 0.1437], ["Ag", "1b", 0, 0, 0.5], ["Ag", "2g", 0, 0, 0.2709], ["Ag", "2h", 0.5, 0.5, 0.3861]], "relaxed_in": "r²SCAN", "starting_structure": "a calculated one from the Alexandria database"}, "values": {"filled_shells": {"Hf 5d": {"electrons_per_atom": 3.1, "centre_eV": -1.57, "lower_mark_eV": -4.3, "upper_mark_eV": -0.3}, "Ag 4d": {"electrons_per_atom": 9.8, "centre_eV": -4.99, "lower_mark_eV": -6.2, "upper_mark_eV": -3.7}}, "states_at_the_fermi_level_per_eV_per_atom": 0.6, "mean_states_per_eV_per_atom_in_ranges_from_the_fermi_level": {"−1.5 to 0 eV": 0.62, "−0.3 to 0 eV": 0.58, "0 to 0.3 eV": 0.5, "0 to 1.5 eV": 0.52}, "shares_at_the_fermi_level_percent": {"Hf 5d": 64, "Ag 4d": 4, "the rest": 33}, "states_at_the_fermi_level_per_eV_per_atom_of_its_element": {"Hf 5d": 1.02, "Ag 4d": 0.034}}, "ground_state": {"method": "r²SCAN", "program": "our DFT code", "energy_above_hull_meV_per_atom": 79, "magnetic_order": "none"}, "notes_on_the_results": {"notes": ["Within 1.5 eV of the Fermi level the density of states, per eV and atom and averaged over about 0.1 eV, is highest (0.74) at −1.40 eV. Within 1.5 eV of the Fermi level it is lowest (0.44) at +0.85 eV."]}, "run_times": {"this_property": ["Our DFT code, r²SCAN single point with density of states (8 atoms, 363 k-points, 2,000-point k-mesh for the density of states): 23 s on 16 vCPUs (Intel Xeon)."]}}